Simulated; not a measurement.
{"material": "amorphous B₆₁Si₂₃Y₁₆ oxide", "family": "silicate glasses and oxynitrides", "design": {"base": "B", "second": "Y", "second_percent": 16, "third": "Si", "third_percent": 23, "fourth": null, "fourth_percent": 0, "nitrogen": 0}, "nominal_atomic_percent": {"B": 23.33, "O": 61.76, "Si": 8.8, "Y": 6.12}, "method": "One cell of this glass, which learned potentials quenched from the melt and DFT then relaxed. One cell's values scatter about the glass's. Springs kept the hot anions from pairing. So fast a quench leaves more disorder than a real glass has, and the composition may really crystallise or unmix. VASP then calculated the cells in r²SCAN+rVV10 at one k-point, without spin. A learned potential proposes how the ions follow a strain or a field, and directions in which it slides are pinned. That can leave one cell's modulus a fifth too high. The moduli are Voigt's averages, an upper bound. Neighbours are counted within 1.32 times the cation's usual distance to its three nearest anions, and their means are over the cations. The mean bond length averages each kind of bond's median. The formation energy is from the elements' crystals and molecules, with no correction. The electrons' responses are plain r²SCAN's. The spectrum is of independent electrons on a finer mesh, with the empty bands raised by HSE06's shift. Tauc's line is fitted where α is 30,000 to 200,000 per cm, and no gap is given where it ends well below the cells' lowest transitions. The index is at 633 nm, from ε∞ in a finite field, with that spectrum's dispersion.", "check_against_measurements": {"summary": "Against measurements on dense films and bulk glasses of oxides and oxynitrides, this method's mean error, and its root-mean-square error in a change, were: density 1% low and 5% (45 cases); Young's modulus 18% low and 21% (29 cases); index 1% high and 3% (34 cases); dielectric constant κ 3% low and 37% (76 cases); Tauc gap 13% low and 23% (31 cases, and 1 with no value). Over amorphous materials of all sorts, they were 1% high and 2% for 50 bond lengths, and 1% high and 13% for 53 coordination numbers. No formation energy or thermal conductivity was compared.", "properties": {"density": {"bar": "met", "least_change_taken_as_resolved": "12%"}, "Young's modulus": {"bar": "missed, with an error in a change of 21% (23% among films), against a bar of 11% and 64% for predicting no change", "least_change_taken_as_resolved": "26%"}, "refractive index": {"bar": "missed, with an error in a change of 4.1% among films, against a bar of 3.5% and 19% for predicting no change", "least_change_taken_as_resolved": "7%"}, "dielectric constant κ": {"bar": "missed, with an error in a change of 37% (45% among films), against a bar of 15% and 90% for predicting no change", "least_change_taken_as_resolved": "57%"}, "Tauc gap": {"bar": "missed, with an error in a change of 23%, against a bar of 9% and 39% for predicting no change", "least_change_taken_as_resolved": "26%"}, "mean bond length": {"bar": "missed, with an error in a change of 2.7% among films, against a bar of 2% and 22% for predicting no change", "least_change_taken_as_resolved": "4%"}, "mean coordination number": {"bar": "missed, with an error in a change of 13% (15% among films), against a bar of 10% and 69% for predicting no change", "least_change_taken_as_resolved": "17%"}}}, "atoms_in_the_cell": {"B": 24, "O": 63, "Si": 9, "Y": 6}, "density_g_per_cm3": 2.723, "youngs_modulus_gpa": 53.161, "mean_coordination": 3.872, "mean_bond_length_angstrom": 1.688, "formation_energy_ev_per_atom": -2.86, "static_dielectric_constant": 5.707, "refractive_index": 1.591, "tauc_gap_ev": 7.045, "bulk_modulus_gpa": 44.545, "shear_modulus_gpa": 20.429, "electronic_dielectric_constant": 2.497, "hse06_gap_between_levels_at_gamma_ev": 6.248, "failures": [], "structure_from_the_learned_potential": {"cubic_cell_side_angstrom": 10.796, "positions_angstrom": {"B": [[7.677, 6.54, 0.572], [2.218, 7.313, 9.642], [10.573, 6.587, 3.228], [8.607, 5.048, 3.303], [8.38, 10.192, 4.259], [4.493, 10.46, 1.661], [4.675, 4.422, 4.142], [8.719, 8.069, 7.926], [6.672, 0.084, 2.725], [3.224, 0.665, 10.448], [4.496, 6.475, 2.865], [2.063, 6.145, 2.689], [9.384, 6.263, 9.568], [5.42, 1.849, 4.068], [2.914, 3.098, 7.674], [3.465, 2.901, 0.472], [0.846, 3.92, 6.866], [1.753, 3.666, 2.261], [10.701, 9.68, 8.004], [9.273, 3.792, 9.455], [0.908, 10.18, 10.146], [6.957, 6.962, 2.972], [7.571, 0.317, 9.327], [10.698, 9.695, 3.809]], "O": [[1.955, 10.7, 0.081], [2.804, 10.511, 6.113], [8.029, 1.075, 8.3], [2.775, 3.018, 1.681], [1.373, 5.103, 6.442], [3.654, 0.057, 9.212], [0.929, 6.867, 2.39], [7.635, 7.662, 4.02], [8.606, 3.744, 2.509], [7.428, 8.004, 8.52], [8.697, 7.889, 6.463], [5.537, 7.282, 2.931], [6.401, 1.339, 3.244], [3.55, 2.124, 6.972], [0.465, 9.256, 6.791], [7.538, 7.437, 1.621], [9.615, 5.852, 2.658], [6.083, 7.851, 6.262], [7.445, 9.909, 5.212], [4.239, 4.917, 5.261], [1.528, 3.034, 7.618], [2.995, 2.088, 10.286], [4.6, 3.662, 0.337], [3.581, 9.859, 2.403], [8.877, 4.736, 4.7], [2.304, 7.798, 5.909], [5.372, 6.185, 8.136], [6.907, 5.491, 0.242], [2.006, 4.831, 2.97], [0.693, 10.448, 8.813], [9.551, 6.842, 8.358], [0.487, 3.189, 2.234], [0.14, 9.262, 0.015], [5.352, 3.211, 3.912], [5.878, 10.2, 1.927], [8.267, 3.754, 8.522], [9.864, 2.311, 4.254], [9.427, 1.48, 1.656], [9.692, 2.672, 10.118], [9.692, 10.155, 4.607], [8.791, 6.985, 10.598], [8.425, 0.244, 10.474], [5.195, 0.049, 7.112], [7.972, 10.387, 2.938], [9.466, 9.239, 8.356], [1.197, 9.615, 4.278], [1.874, 6.952, 8.482], [2.563, 7.638, 0.002], [3.197, 6.931, 2.695], [6.023, 2.766, 7.886], [4.623, 1.088, 4.816], [9.816, 4.994, 9.811], [4.663, 5.091, 2.914], [10.6, 7.083, 4.45], [8.031, 2.584, 6.121], [4.279, 0.514, 0.64], [4.866, 8.647, 8.494], [10.501, 9.367, 2.52], [7.247, 5.534, 3.072], [3.556, 4.178, 8.193], [7.246, 2.513, 0.306], [10.333, 3.614, 6.572], [6.382, 10.513, 9.442]], "Si": [[1.806, 9.318, 5.783], [7.438, 8.279, 5.474], [4.013, 0.773, 6.288], [7.553, 2.497, 7.666], [9.834, 2.684, 2.675], [8.666, 1.809, 0.245], [9.271, 3.337, 5.393], [5.99, 7.647, 7.893], [4.991, 10.271, 8.613]], "Y": [[1.842, 8.948, 1.711], [5.564, 4.282, 9.251], [6.375, 3.851, 1.798], [8.985, 9.174, 0.968], [3.414, 6.022, 6.873], [0.128, 6.91, 6.476]]}}, "structure_relaxed_by_dft": {"cubic_cell_side_angstrom": 10.779, "positions_angstrom": {"B": [[7.669, 6.545, 0.554], [2.24, 7.342, 9.653], [10.601, 6.593, 3.143], [8.614, 5.07, 3.309], [8.401, 10.21, 4.322], [4.546, 10.487, 1.629], [4.599, 4.443, 4.128], [8.742, 8.038, 7.9], [6.684, 0.119, 2.778], [3.284, 0.625, 10.34], [4.51, 6.581, 2.875], [2.112, 6.199, 2.432], [9.402, 6.257, 9.544], [5.335, 1.877, 4.103], [2.844, 3.026, 7.853], [3.383, 2.853, 0.344], [0.796, 3.841, 6.964], [1.669, 3.656, 2.047], [10.677, 9.671, 7.985], [9.235, 3.786, 9.438], [0.907, 10.241, 10.113], [6.981, 7.013, 2.96], [7.572, 0.279, 9.307], [10.71, 9.675, 3.852]], "O": [[1.97, 10.765, 0.047], [2.819, 10.434, 6.167], [8.003, 1.072, 8.291], [2.377, 2.785, 1.31], [1.332, 5.015, 6.506], [3.678, 10.64, 9.193], [0.93, 6.887, 2.248], [7.711, 7.719, 3.972], [8.564, 3.751, 2.535], [7.444, 7.908, 8.472], [8.736, 7.846, 6.429], [5.564, 7.377, 2.947], [6.353, 1.32, 3.364], [3.442, 2.039, 7.127], [0.49, 9.175, 6.814], [7.537, 7.455, 1.599], [9.609, 5.858, 2.622], [6.131, 7.734, 6.195], [7.456, 9.897, 5.263], [4.096, 4.843, 5.256], [1.448, 3.008, 7.804], [3.179, 2.05, 10.025], [4.482, 3.668, 0.463], [3.633, 9.914, 2.401], [8.936, 4.75, 4.711], [2.318, 7.719, 5.917], [5.41, 6.06, 8.082], [6.876, 5.501, 0.25], [2.211, 4.872, 2.372], [0.671, 10.48, 8.777], [9.611, 6.852, 8.343], [0.451, 3.331, 2.547], [0.137, 9.344, 0.034], [5.244, 3.224, 3.824], [5.941, 10.251, 1.897], [8.189, 3.752, 8.543], [9.695, 2.229, 4.295], [9.464, 1.515, 1.652], [9.661, 2.662, 10.091], [9.714, 10.134, 4.663], [8.793, 6.969, 10.57], [8.397, 0.258, 10.481], [5.217, 0.032, 7.091], [7.992, 10.435, 3.002], [9.425, 9.252, 8.323], [1.235, 9.584, 4.304], [1.901, 6.921, 8.513], [2.585, 7.726, 0.015], [3.204, 7.024, 2.663], [5.944, 2.699, 7.954], [4.503, 1.198, 4.885], [9.813, 4.977, 9.767], [4.689, 5.202, 2.963], [10.685, 7.076, 4.37], [7.907, 2.658, 6.138], [4.315, 0.537, 0.588], [4.891, 8.528, 8.385], [10.501, 9.375, 2.553], [7.255, 5.576, 3.101], [3.508, 4.149, 8.279], [7.225, 2.526, 0.352], [10.285, 3.506, 6.606], [6.419, 10.383, 9.394]], "Si": [[1.832, 9.247, 5.81], [7.474, 8.257, 5.452], [3.978, 0.768, 6.356], [7.479, 2.492, 7.688], [9.783, 2.683, 2.741], [8.649, 1.82, 0.263], [9.206, 3.318, 5.424], [6.026, 7.52, 7.822], [5.034, 10.143, 8.556]], "Y": [[1.853, 9.048, 1.715], [5.503, 4.216, 9.314], [6.349, 3.902, 1.824], [8.981, 9.199, 1.016], [3.381, 5.943, 6.922], [0.12, 6.833, 6.404]]}}, "run_times": ["melt and quench on the learned potential PET-MAD-S 1.6 (with VASP's single points, to correct its pressure), 6 runs (102 atoms): 3,159 to 7,016 s each on 4 vCPUs (AMD EPYC, Intel Xeon).", "r²SCAN+rVV10 relaxation in VASP, 6 runs (102 atoms): 254 to 556 s each on 16 vCPUs (AMD EPYC, Intel Xeon).", "r²SCAN response to a field in VASP, 4 runs (102 atoms): 812 to 1,763 s each on 16 vCPUs (AMD EPYC, Intel Xeon).", "r²SCAN+rVV10 force constants in VASP, 4 runs (102 atoms): 407 to 1,112 s each on 16 vCPUs (AMD EPYC, Intel Xeon).", "r²SCAN+rVV10 elastic constants in VASP, 6 runs (102 atoms): 696 to 916 s each on 16 vCPUs (AMD EPYC, Intel Xeon).", "HSE06 levels in VASP, 4 runs (102 atoms): 114 to 207 s each on 16 vCPUs (AMD EPYC).", "r²SCAN optical spectrum in VASP, 4 runs (102 atoms): 366 to 490 s each on 16 vCPUs (AMD EPYC)."]}